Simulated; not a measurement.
{"molecule": "W(CF3)Cl5", "what": "The cross section and rate for the ionisation of pentachloro(trifluoromethyl)tungsten by electrons, with its polarisability, in the gas", "formula": "CCl5F3W", "ligands": {"CF3": "trifluoromethyl"}, "about": "Each species is calculated as one molecule in vacuum, in its lowest form found. Molecules are chosen to fill series, and some have never been made.", "series": ["The ions of WCl5X, in the gas"], "method": {"structure": "The lowest form found of the neutral, a singlet, from starts that the learned potential OrbMol-v2 proposed. It was relaxed in ωB97X-D3(BJ), in PySCF.", "cross_section": "The binary-encounter-Bethe (BEB) model of Kim and Rudd (Phys. Rev. A 50, 3954), a formula with no fitted constant, on the binding and kinetic energies of Hartree–Fock orbitals from PySCF 2.15.1. Those are in def2-TZVP. The level with the largest share (90%) of the orbital that ωB97X-D3(BJ)'s ion lacks is moved to ωB97M-V's vertical ionisation energy, as is any that lies above that, and the others keep Hartree–Fock's energies, which are often too deep. The rates depend strongly on those levels, so they're rougher than the peak. It's the total over all the ions that a collision gives, but leaves out excitation followed by autoionisation. Orbitals of like energies are listed together. Atoms beyond Ne have that basis uncontracted, and SBKJC core potentials, after Huo and Kim (Chem. Phys. Lett. 319, 576). Ionisation from those cores is left out.", "on_G₀W₀'s_levels": "The same sum, on ωB97X-D3(BJ)'s orbitals in that basis, with their binding energies from PySCF's G₀W₀ (density-fitted, by analytic continuation), and with no level moved. Each estimates a band of the photoelectron spectrum, without spin–orbit coupling, though beyond about 20 eV a real band often breaks up into satellites. Levels that DFT puts deeper than 40 eV only keep DFT's energies, and are marked so. A level's make-up is Löwdin's, in the free atoms' orbitals.", "dipole_and_polarisability": "ωB97M-V without its VV10 term, in PySCF, with all electrons in x2c-TZVPPall and diffuse functions. The polarisability is the electronic part alone, from the dipole in small static fields."}, "checks_against_measurements": ["On 1 measured peak cross section of a transition metal's compound, BEB on Hartree–Fock's levels is off by 0.30 Å² (2.0%), but that is too few to judge. BEB on G₀W₀'s levels is off by 9.7%.", "The rates, and the cross sections away from the peak, aren't checked.", "On 23 measured first photoelectron bands of transition metals' compounds (mostly closed shells), G₀W₀ is off by a mean of 0.25 eV (2.6%) and at most 0.7 eV, which passes the limit of 5% that was set beforehand. Their deeper levels aren't checked.", "On 16 measured polarisabilities (of hydrides, halides, three metallocenes and OsO4), ωB97M-V is off by a mean of 0.31 Å³ (3.6%), which passes the limit of 6% that was set beforehand, as do its trends. It had no case like this one, so this counts as unchecked."], "vertical_ionisation_energy_eV": {"ωB97M-V": 10.53, "PBE0-D3(BJ)": 10.23, "r²SCAN-D4": 9.98, "B2GP-PLYP-D3(BJ)": 10.48}, "Hartree–Fock_orbitals_[binding_eV,kinetic_eV,electrons]": [[11.9, 35.4, 2, "moved to the ionisation energy"], [12.5, 26.3, 2], [12.7, 33.3, 2], [13.1, 25.7, 4], [13.3, 25.6, 4], [14.5, 30.8, 2], [14.9, 28.9, 2], [15.1, 25.8, 2], [15.9, 27.5, 4], [16.3, 24.0, 2], [16.6, 36.6, 2], [17.0, 27.6, 2], [17.5, 27.2, 2], [18.1, 93.9, 2], [18.6, 88.2, 4], [19.7, 83.8, 4], [22.7, 68.7, 4], [22.7, 75.5, 2], [26.6, 79.4, 2], [29.8, 16.1, 2], [30.6, 16.2, 6], [31.6, 14.5, 2], [44.9, 105.2, 4], [47.4, 91.7, 2], [59.9, 50.5, 6], [100.6, 37.1, 2], [313.5, 436.5, 2], [717.1, 1013.4, 6]], "BEB_cross_section_Å²": {"12 eV": 0.164, "15 eV": 1.45, "20 eV": 5.74, "30 eV": 12.9, "50 eV": 19.5, "70 eV": 21.4, "100 eV": 21.4, "200 eV": 17.7, "500 eV": 10.7, "1000 eV": 6.6}, "its_peak": {"eV": 84, "Å²": 21.6}, "BEB_rate_coefficient_for_Maxwellian_electrons_m³_per_s": {"kT = 2 eV": {"value": 2.2e-16, "with_the_methods'_highest_and_lowest_ionisation_energies": [2.2e-16, 2.5e-16]}, "kT = 3 eV": {"value": 2.4e-15, "with_the_methods'_highest_and_lowest_ionisation_energies": [2.4e-15, 2.6e-15]}, "kT = 5 eV": {"value": 2e-14, "with_the_methods'_highest_and_lowest_ionisation_energies": [2e-14, 2.1e-14]}, "kT = 10 eV": {"value": 1.2e-13, "with_the_methods'_highest_and_lowest_ionisation_energies": [1.2e-13, 1.3e-13]}}, "on_G₀W₀'s_levels": {"G₀W₀_levels_[binding_eV,kinetic_eV,electrons,make-up]": [[10.7, 39.8, 2, "70% Cl 3p"], [11.4, 27.1, 2, "99% Cl 3p"], [11.5, 36.0, 2, "78% Cl 3p"], [11.9, 26.1, 4, "97% Cl 3p"], [12.1, 26.5, 4, "98% Cl 3p"], [13.1, 36.2, 2, "78% Cl 3p"], [13.4, 30.3, 2, "87% Cl 3p"], [13.7, 28.4, 2, "92% Cl 3p"], [14.3, 52.0, 2, "43% Cl 3p, 37% F 2p"], [14.4, 38.0, 2, "59% Cl 3p"], [14.7, 33.7, 4, "62% Cl 3p, 23% W 5d"], [15.2, 87.1, 2, "87% F 2p"], [15.3, 44.1, 2, "49% Cl 3p, 25% F 2p"], [15.7, 28.2, 2, "67% Cl 3p"], [15.8, 63.6, 4, "58% F 2p, 28% Cl 3p"], [16.9, 81.2, 4, "94% F 2p"], [19.4, 59.0, 2, "58% F 2p, 27% C 2p"], [20.1, 75.8, 4, "73% F 2p"], [23.3, 83.1, 2, "56% F 2p, 20% F 2s"], [24.8, 16.1, 2, "94% Cl 3s"], [25.6, 16.3, 6, "91% Cl 3s"], [26.3, 14.6, 2, "78% Cl 3s"], [38.0, 105.7, 4, "82% F 2s"], [40.6, 90.1, 2, "69% F 2s, 20% C 2s"], [53.5, 50.3, 6, "98% W 5p", "DFT's"], [89.4, 37.5, 2, "97% W 5s", "DFT's"], [286.7, 436.0, 2, "100% C 1s", "DFT's"], [675.2, 1012.8, 6, "100% F 1s", "DFT's"]], "BEB_cross_section_Å²": {"12 eV": 0.261, "15 eV": 2.67, "20 eV": 8.3, "30 eV": 16.6, "50 eV": 23.8, "70 eV": 25.7, "100 eV": 25.4, "200 eV": 20.7, "500 eV": 12.4, "1000 eV": 7.58}, "its_peak": {"eV": 80, "Å²": 25.8}, "BEB_rate_coefficient_for_Maxwellian_electrons_m³_per_s": {"kT = 2 eV": 3.7e-16, "kT = 3 eV": 3.8e-15, "kT = 5 eV": 2.8e-14, "kT = 10 eV": 1.6e-13}, "agreement": "Its first level, at 10.67 eV, is 1% above ωB97M-V's vertical ionisation energy. Its peak is 19% above that on Hartree–Fock's levels, and its rate at kT = 3 eV is 57% above theirs."}, "in_ωB97M-V": {"dipole_moment_D": 1.49, "mean_polarisability_Å³": 20.8}, "atoms_in_ωB97X-D3(BJ)_Å": "W 0.000 0.000 0.000; F 0.337 -1.014 2.904; C 0.655 0.026 2.137; F -0.121 1.086 2.530; F 1.921 0.330 2.406; Cl 1.537 -1.736 0.184; Cl -1.687 -1.160 0.913; Cl -0.023 -0.752 -2.133; Cl -1.534 1.613 -0.483; Cl 1.552 1.614 -0.106", "run_times": ["ωB97X-D3(BJ) relaxations of a neutral species, with its vibrations, and its single points in four functionals and with spin–orbit coupling, and its ions at that structure, its Hartree–Fock orbitals and its dipole in small fields, in PySCF (10 atoms): 1,876 s on 16 vCPUs (AMD EPYC).", "ωB97X-D3(BJ) single points of a neutral and its cation, with the neutral's Hartree–Fock orbitals and G0W0 levels, in PySCF (10 atoms): 309 s on 16 vCPUs (AMD EPYC)."]}